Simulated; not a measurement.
{"series": "A free film of polar orthorhombic (Pca2₁) ZrO2 with (111) faces, 5 layers of cations thick, at its crystal's own lattice", "what_changes": "what cancels the polarisation's bound charge", "about": "These values are gathered from the members' own records, and the series may have further members that aren't given here. A pair of members is compared in the methods that have both. The methods disagree on it if two put it in opposite orders, each by more than any stated margin, and it's otherwise too close to tell if one is within that margin. Signs are counted likewise. A percentage is null where the mean size is within the margin. Agreement between methods doesn't show that they're right.", "quantities": [{"quantity": "the film's energy over the compound's usual crystal, in meV per cation", "methods_and_checks": [{"for": ["nothing"], "about": "Single points, in VASP unless another code is named, on r²SCAN+rVV10 structures that the learned potential PET-MAD searched, at 0 K with static nuclei. One-shot HSE06 is HSE06's energy and levels on r²SCAN+rVV10's orbitals, without self-consistency. r²SCAN+rVV10's bare surface energies, as means over Wulff shapes, against 17 measured on oxides, nearly all by calorimetry on powders: 28% off on average (our mark is 25%), and 7 are too large in size; the changes between them are 79% off (mark 50%), and 37 of 49 go the right way. This missed our marks. The measurements disagree too: monoclinic ZrO2 has 3.45 J/m² by its heat of solution (Radha et al., 2009), and 1.93 by that of adsorbing water (Drazin and Castro, 2015). r²SCAN+rVV10's shifts of the outer atoms, against 18 from diffraction on TiO2, Al2O3, MgO and ZnO: 64% off on average (our mark is 40%), and 12 are too large in size; 16 of 18 have the right sign. This missed our marks. A search with twice the effort, from another seed, found a lower form, by over 0.02 J/m², in 0 of 40 bare films that keep their phase. The largest gain was 0.00 J/m², or 0% of their mean surface energy. The records give the forms so found, but a film with no such start may have missed as much."}, {"for": ["1 × (O²⁻ added on the polarisation's positive face and O²⁻ taken off on its negative one)"], "about": "Single points, in VASP unless another code is named, on r²SCAN+rVV10 structures that the learned potential PET-MAD searched, at 0 K with static nuclei. One-shot HSE06 is HSE06's energy and levels on r²SCAN+rVV10's orbitals, without self-consistency. It hasn't been checked against measurements. A search with twice the effort, from another seed, found a lower form, by over 0.02 J/m², in 3 of 34 films with an ending or moved ions that keep their phase. The largest gain was 0.09 J/m², or 8% of their mean surface energy. The records give the forms so found, but a film with no such start may have missed as much."}], "members": [{"member": "nothing", "note": "Its faces have over 11 μC/cm² of uncancelled charge.", "r²SCAN+rVV10": 488.6, "r²SCAN": 435.1, "PBEsol": 421.0, "LDA": 478.2, "one-shot HSE06": 418.1}, {"member": "1 × (O²⁻ added on the polarisation's positive face and O²⁻ taken off on its negative one)", "note": "Its faces have over 11 μC/cm² of uncancelled charge. It seems to have split into two opposed polar domains, so no shift is given.", "r²SCAN+rVV10": 478.7, "r²SCAN": 433.6, "PBEsol": 417.2, "LDA": 467.2, "one-shot HSE06": 430.7}], "agreement": {"margin": 3.0, "all methods": {"on_each_member's_sign": {"agree": 2, "disagree": 0}, "on_each_pair's_order": {"agree": 0, "disagree": 1}}, "r²SCAN against r²SCAN+rVV10": {"on_each_member's_sign": {"agree": 2, "disagree": 0}, "on_each_pair's_order": {"agree": 0, "disagree": 0, "too_close_to_tell": 1}, "mean_difference": -49.3, "mean_absolute_difference_as_percent_of_the_mean_size": 10.2, "mean_absolute_difference_in_changes_between_members_as_percent_of_their_mean_size": 84.8}, "PBEsol against r²SCAN+rVV10": {"on_each_member's_sign": {"agree": 2, "disagree": 0}, "on_each_pair's_order": {"agree": 1, "disagree": 0}, "mean_difference": -64.6, "mean_absolute_difference_as_percent_of_the_mean_size": 13.3, "mean_absolute_difference_in_changes_between_members_as_percent_of_their_mean_size": 61.6}, "LDA against r²SCAN+rVV10": {"on_each_member's_sign": {"agree": 2, "disagree": 0}, "on_each_pair's_order": {"agree": 1, "disagree": 0}, "mean_difference": -11.0, "mean_absolute_difference_as_percent_of_the_mean_size": 2.3, "mean_absolute_difference_in_changes_between_members_as_percent_of_their_mean_size": 11.1}, "one-shot HSE06 against r²SCAN+rVV10": {"on_each_member's_sign": {"agree": 2, "disagree": 0}, "on_each_pair's_order": {"agree": 0, "disagree": 1}, "mean_difference": -59.2, "mean_absolute_difference_as_percent_of_the_mean_size": 12.3, "mean_absolute_difference_in_changes_between_members_as_percent_of_their_mean_size": 227.3}}}, {"quantity": "the film's gap, in eV", "methods_and_checks": [{"for": ["nothing"], "about": "Single points, in VASP unless another code is named, on r²SCAN+rVV10 structures that the learned potential PET-MAD searched, at 0 K with static nuclei. One-shot HSE06 is HSE06's energy and levels on r²SCAN+rVV10's orbitals, without self-consistency. The crystals' ionisation energies in HSE06, one-shot or self-consistent, against 9 from photoemission on oxides and GaN: 7% off on average (our mark is 10%), and 3 are too large in size; the changes between them are 71% off (mark 50%), and 24 of 27 go the right way. This missed our marks. A search with twice the effort, from another seed, found a lower form, by over 0.02 J/m², in 0 of 40 bare films that keep their phase. The largest gain was 0.00 J/m², or 0% of their mean surface energy. The records give the forms so found, but a film with no such start may have missed as much. One-shot gaps are wider than self-consistent ones by 10% in TiO2, 32% in CeO2, and within 5% of them in our other compounds that had both."}, {"for": ["1 × (Cl⁻ added on the polarisation's positive face and H⁺ added on its negative one)", "1 × (F⁻ added on the polarisation's positive face and H⁺ added on its negative one)", "1 × (NH2⁻ added on the polarisation's positive face and H⁺ added on its negative one)", "1 × (O replaced by N on the polarisation's positive face and H⁺ added on its negative one)", "1 × (OH⁻ added on the polarisation's positive face and H⁺ added on its negative one)", "2 × (OH⁻ added on the polarisation's positive face and H⁺ added on its negative one)"], "about": "Single points, in VASP unless another code is named, on r²SCAN+rVV10 structures that the learned potential PET-MAD searched, at 0 K with static nuclei. One-shot HSE06 is HSE06's energy and levels on r²SCAN+rVV10's orbitals, without self-consistency. The crystals' ionisation energies in HSE06, one-shot or self-consistent, against 9 from photoemission on oxides and GaN: 7% off on average (our mark is 10%), and 3 are too large in size; the changes between them are 71% off (mark 50%), and 24 of 27 go the right way. This missed our marks. A search with twice the effort, from another seed, found a lower form, by over 0.02 J/m², in 3 of 34 films with an ending or moved ions that keep their phase. The largest gain was 0.09 J/m², or 8% of their mean surface energy. The records give the forms so found, but a film with no such start may have missed as much. With hydrogen on the faces, the levels depend on which of several nearly tied arrangements is lowest. In 33 of our first 94 watered films with several forms, those within 0.1 eV of each other differed by over 0.5 eV in the vacuum's step, and by up to 1.9 eV, or 30% of an ionisation energy. One-shot gaps are wider than self-consistent ones by 10% in TiO2, 32% in CeO2, and within 5% of them in our other compounds that had both."}, {"for": ["1 × (F⁻ added on the polarisation's positive face and O replaced by F on its negative one)", "1 × (O replaced by N on the polarisation's positive face and O replaced by F on its negative one)", "1 × (O²⁻ added on the polarisation's positive face and O²⁻ taken off on its negative one)", "2 × (F⁻ added on the polarisation's positive face and O replaced by F on its negative one)"], "about": "Single points, in VASP unless another code is named, on r²SCAN+rVV10 structures that the learned potential PET-MAD searched, at 0 K with static nuclei. One-shot HSE06 is HSE06's energy and levels on r²SCAN+rVV10's orbitals, without self-consistency. The crystals' ionisation energies in HSE06, one-shot or self-consistent, against 9 from photoemission on oxides and GaN: 7% off on average (our mark is 10%), and 3 are too large in size; the changes between them are 71% off (mark 50%), and 24 of 27 go the right way. This missed our marks. A search with twice the effort, from another seed, found a lower form, by over 0.02 J/m², in 3 of 34 films with an ending or moved ions that keep their phase. The largest gain was 0.09 J/m², or 8% of their mean surface energy. The records give the forms so found, but a film with no such start may have missed as much. One-shot gaps are wider than self-consistent ones by 10% in TiO2, 32% in CeO2, and within 5% of them in our other compounds that had both."}], "members": [{"member": "nothing", "note": "Its faces have over 11 μC/cm² of uncancelled charge.", "r²SCAN+rVV10": 2.89, "one-shot HSE06": 4.1}, {"member": "1 × (Cl⁻ added on the polarisation's positive face and H⁺ added on its negative one)", "r²SCAN+rVV10": 3.92, "one-shot HSE06": 5.09}, {"member": "1 × (F⁻ added on the polarisation's positive face and H⁺ added on its negative one)", "r²SCAN+rVV10": 4.26, "one-shot HSE06": 5.49}, {"member": "1 × (F⁻ added on the polarisation's positive face and O replaced by F on its negative one)", "r²SCAN+rVV10": 4.26, "one-shot HSE06": 5.48}, {"member": "1 × (NH2⁻ added on the polarisation's positive face and H⁺ added on its negative one)", "r²SCAN+rVV10": 3.99, "one-shot HSE06": 5.15}, {"member": "1 × (O replaced by N on the polarisation's positive face and H⁺ added on its negative one)", "r²SCAN+rVV10": 4.17, "one-shot HSE06": 5.26}, {"member": "1 × (O replaced by N on the polarisation's positive face and O replaced by F on its negative one)", "r²SCAN+rVV10": 4.17, "one-shot HSE06": 5.27}, {"member": "1 × (OH⁻ added on the polarisation's positive face and H⁺ added on its negative one)", "r²SCAN+rVV10": 4.1, "one-shot HSE06": 5.32}, {"member": "1 × (O²⁻ added on the polarisation's positive face and O²⁻ taken off on its negative one)", "note": "Its faces have over 11 μC/cm² of uncancelled charge. It seems to have split into two opposed polar domains, so no shift is given.", "r²SCAN+rVV10": 3.99, "one-shot HSE06": 5.12}, {"member": "2 × (F⁻ added on the polarisation's positive face and O replaced by F on its negative one)", "note": "It has left its phase, as it was cut.", "r²SCAN+rVV10": 4.25, "one-shot HSE06": 5.42}, {"member": "2 × (OH⁻ added on the polarisation's positive face and H⁺ added on its negative one)", "note": "It has left its phase, as it was cut.", "r²SCAN+rVV10": 4.23, "one-shot HSE06": 5.4}], "agreement": {"margin": 0.05, "one-shot HSE06 against r²SCAN+rVV10": {"on_each_member's_sign": {"agree": 11, "disagree": 0}, "on_each_pair's_order": {"agree": 44, "disagree": 1, "too_close_to_tell": 10}, "mean_difference": 1.17, "mean_absolute_difference_as_percent_of_the_mean_size": 29.1, "mean_absolute_difference_in_changes_between_members_as_percent_of_their_mean_size": 16.2}}}, {"quantity": "the crystal's ionisation energy through the film's faces, as their mean, in eV", "methods_and_checks": [{"for": ["nothing"], "about": "Single points, in VASP unless another code is named, on r²SCAN+rVV10 structures that the learned potential PET-MAD searched, at 0 K with static nuclei. One-shot HSE06 is HSE06's energy and levels on r²SCAN+rVV10's orbitals, without self-consistency. The crystals' ionisation energies in HSE06, one-shot or self-consistent, against 9 from photoemission on oxides and GaN: 7% off on average (our mark is 10%), and 3 are too large in size; the changes between them are 71% off (mark 50%), and 24 of 27 go the right way. This missed our marks. A search with twice the effort, from another seed, found a lower form, by over 0.02 J/m², in 0 of 40 bare films that keep their phase. The largest gain was 0.00 J/m², or 0% of their mean surface energy. The records give the forms so found, but a film with no such start may have missed as much. One-shot gaps are wider than self-consistent ones by 10% in TiO2, 32% in CeO2, and within 5% of them in our other compounds that had both."}, {"for": ["1 × (Cl⁻ added on the polarisation's positive face and H⁺ added on its negative one)", "1 × (F⁻ added on the polarisation's positive face and H⁺ added on its negative one)", "1 × (NH2⁻ added on the polarisation's positive face and H⁺ added on its negative one)", "1 × (O replaced by N on the polarisation's positive face and H⁺ added on its negative one)", "1 × (OH⁻ added on the polarisation's positive face and H⁺ added on its negative one)", "2 × (OH⁻ added on the polarisation's positive face and H⁺ added on its negative one)"], "about": "Single points, in VASP unless another code is named, on r²SCAN+rVV10 structures that the learned potential PET-MAD searched, at 0 K with static nuclei. One-shot HSE06 is HSE06's energy and levels on r²SCAN+rVV10's orbitals, without self-consistency. The crystals' ionisation energies in HSE06, one-shot or self-consistent, against 9 from photoemission on oxides and GaN: 7% off on average (our mark is 10%), and 3 are too large in size; the changes between them are 71% off (mark 50%), and 24 of 27 go the right way. This missed our marks. A search with twice the effort, from another seed, found a lower form, by over 0.02 J/m², in 3 of 34 films with an ending or moved ions that keep their phase. The largest gain was 0.09 J/m², or 8% of their mean surface energy. The records give the forms so found, but a film with no such start may have missed as much. With hydrogen on the faces, the levels depend on which of several nearly tied arrangements is lowest. In 33 of our first 94 watered films with several forms, those within 0.1 eV of each other differed by over 0.5 eV in the vacuum's step, and by up to 1.9 eV, or 30% of an ionisation energy. One-shot gaps are wider than self-consistent ones by 10% in TiO2, 32% in CeO2, and within 5% of them in our other compounds that had both."}, {"for": ["1 × (F⁻ added on the polarisation's positive face and O replaced by F on its negative one)", "1 × (O replaced by N on the polarisation's positive face and O replaced by F on its negative one)", "1 × (O²⁻ added on the polarisation's positive face and O²⁻ taken off on its negative one)", "2 × (F⁻ added on the polarisation's positive face and O replaced by F on its negative one)"], "about": "Single points, in VASP unless another code is named, on r²SCAN+rVV10 structures that the learned potential PET-MAD searched, at 0 K with static nuclei. One-shot HSE06 is HSE06's energy and levels on r²SCAN+rVV10's orbitals, without self-consistency. The crystals' ionisation energies in HSE06, one-shot or self-consistent, against 9 from photoemission on oxides and GaN: 7% off on average (our mark is 10%), and 3 are too large in size; the changes between them are 71% off (mark 50%), and 24 of 27 go the right way. This missed our marks. A search with twice the effort, from another seed, found a lower form, by over 0.02 J/m², in 3 of 34 films with an ending or moved ions that keep their phase. The largest gain was 0.09 J/m², or 8% of their mean surface energy. The records give the forms so found, but a film with no such start may have missed as much. One-shot gaps are wider than self-consistent ones by 10% in TiO2, 32% in CeO2, and within 5% of them in our other compounds that had both."}], "members": [{"member": "nothing", "note": "Its faces have over 11 μC/cm² of uncancelled charge."}, {"member": "1 × (Cl⁻ added on the polarisation's positive face and H⁺ added on its negative one)", "r²SCAN+rVV10": 7.11, "one-shot HSE06": 7.85}, {"member": "1 × (F⁻ added on the polarisation's positive face and H⁺ added on its negative one)", "r²SCAN+rVV10": 7.02, "one-shot HSE06": 7.77}, {"member": "1 × (F⁻ added on the polarisation's positive face and O replaced by F on its negative one)", "r²SCAN+rVV10": 7.36, "one-shot HSE06": 8.11}, {"member": "1 × (NH2⁻ added on the polarisation's positive face and H⁺ added on its negative one)", "r²SCAN+rVV10": 6.5, "one-shot HSE06": 7.24}, {"member": "1 × (O replaced by N on the polarisation's positive face and H⁺ added on its negative one)", "r²SCAN+rVV10": 6.64, "one-shot HSE06": 7.39}, {"member": "1 × (O replaced by N on the polarisation's positive face and O replaced by F on its negative one)", "r²SCAN+rVV10": 7.0, "one-shot HSE06": 7.75}, {"member": "1 × (OH⁻ added on the polarisation's positive face and H⁺ added on its negative one)", "r²SCAN+rVV10": 6.66, "one-shot HSE06": 7.41}, {"member": "1 × (O²⁻ added on the polarisation's positive face and O²⁻ taken off on its negative one)", "note": "Its faces have over 11 μC/cm² of uncancelled charge. It seems to have split into two opposed polar domains, so no shift is given."}, {"member": "2 × (F⁻ added on the polarisation's positive face and O replaced by F on its negative one)", "note": "It has left its phase, as it was cut."}, {"member": "2 × (OH⁻ added on the polarisation's positive face and H⁺ added on its negative one)", "note": "It has left its phase, as it was cut."}], "agreement": {"margin": 0.05, "one-shot HSE06 against r²SCAN+rVV10": {"on_each_member's_sign": {"agree": 7, "disagree": 0}, "on_each_pair's_order": {"agree": 19, "disagree": 0, "too_close_to_tell": 2}, "mean_difference": 0.747, "mean_absolute_difference_as_percent_of_the_mean_size": 10.8, "mean_absolute_difference_in_changes_between_members_as_percent_of_their_mean_size": 1.3}}}, {"quantity": "the mean surface stress, in N/m", "methods_and_checks": [{"for": ["nothing"], "about": "Single points, in VASP unless another code is named, on r²SCAN+rVV10 structures that the learned potential PET-MAD searched, at 0 K with static nuclei. One-shot HSE06 is HSE06's energy and levels on r²SCAN+rVV10's orbitals, without self-consistency. It hasn't been checked against measurements. A search with twice the effort, from another seed, found a lower form, by over 0.02 J/m², in 0 of 40 bare films that keep their phase. The largest gain was 0.00 J/m², or 0% of their mean surface energy. The records give the forms so found, but a film with no such start may have missed as much."}, {"for": ["1 × (Cl⁻ added on the polarisation's positive face and H⁺ added on its negative one)", "1 × (F⁻ added on the polarisation's positive face and H⁺ added on its negative one)", "1 × (F⁻ added on the polarisation's positive face and O replaced by F on its negative one)", "1 × (NH2⁻ added on the polarisation's positive face and H⁺ added on its negative one)", "1 × (O replaced by N on the polarisation's positive face and H⁺ added on its negative one)", "1 × (O replaced by N on the polarisation's positive face and O replaced by F on its negative one)", "1 × (OH⁻ added on the polarisation's positive face and H⁺ added on its negative one)", "1 × (O²⁻ added on the polarisation's positive face and O²⁻ taken off on its negative one)", "2 × (F⁻ added on the polarisation's positive face and O replaced by F on its negative one)", "2 × (OH⁻ added on the polarisation's positive face and H⁺ added on its negative one)"], "about": "Single points, in VASP unless another code is named, on r²SCAN+rVV10 structures that the learned potential PET-MAD searched, at 0 K with static nuclei. One-shot HSE06 is HSE06's energy and levels on r²SCAN+rVV10's orbitals, without self-consistency. It hasn't been checked against measurements. A search with twice the effort, from another seed, found a lower form, by over 0.02 J/m², in 3 of 34 films with an ending or moved ions that keep their phase. The largest gain was 0.09 J/m², or 8% of their mean surface energy. The records give the forms so found, but a film with no such start may have missed as much."}], "members": [{"member": "nothing", "note": "Its faces have over 11 μC/cm² of uncancelled charge."}, {"member": "1 × (Cl⁻ added on the polarisation's positive face and H⁺ added on its negative one)", "r²SCAN+rVV10": 3.52}, {"member": "1 × (F⁻ added on the polarisation's positive face and H⁺ added on its negative one)", "r²SCAN+rVV10": 3.5}, {"member": "1 × (F⁻ added on the polarisation's positive face and O replaced by F on its negative one)", "r²SCAN+rVV10": 3.65}, {"member": "1 × (NH2⁻ added on the polarisation's positive face and H⁺ added on its negative one)", "r²SCAN+rVV10": 3.76}, {"member": "1 × (O replaced by N on the polarisation's positive face and H⁺ added on its negative one)", "r²SCAN+rVV10": 3.25}, {"member": "1 × (O replaced by N on the polarisation's positive face and O replaced by F on its negative one)", "r²SCAN+rVV10": 3.32}, {"member": "1 × (OH⁻ added on the polarisation's positive face and H⁺ added on its negative one)", "r²SCAN+rVV10": 3.89}, {"member": "1 × (O²⁻ added on the polarisation's positive face and O²⁻ taken off on its negative one)", "note": "Its faces have over 11 μC/cm² of uncancelled charge. It seems to have split into two opposed polar domains, so no shift is given."}, {"member": "2 × (F⁻ added on the polarisation's positive face and O replaced by F on its negative one)", "note": "It has left its phase, as it was cut."}, {"member": "2 × (OH⁻ added on the polarisation's positive face and H⁺ added on its negative one)", "note": "It has left its phase, as it was cut."}]}, {"quantity": "the vacuum's level beside the polarisation's negative face, over that beside its positive one, in eV", "methods_and_checks": [{"for": ["nothing"], "about": "Single points, in VASP unless another code is named, on r²SCAN+rVV10 structures that the learned potential PET-MAD searched, at 0 K with static nuclei. One-shot HSE06 is HSE06's energy and levels on r²SCAN+rVV10's orbitals, without self-consistency. It hasn't been checked against measurements. A search with twice the effort, from another seed, found a lower form, by over 0.02 J/m², in 0 of 40 bare films that keep their phase. The largest gain was 0.00 J/m², or 0% of their mean surface energy. The records give the forms so found, but a film with no such start may have missed as much."}, {"for": ["1 × (Cl⁻ added on the polarisation's positive face and H⁺ added on its negative one)", "1 × (F⁻ added on the polarisation's positive face and H⁺ added on its negative one)", "1 × (NH2⁻ added on the polarisation's positive face and H⁺ added on its negative one)", "1 × (O replaced by N on the polarisation's positive face and H⁺ added on its negative one)", "1 × (OH⁻ added on the polarisation's positive face and H⁺ added on its negative one)", "2 × (OH⁻ added on the polarisation's positive face and H⁺ added on its negative one)"], "about": "Single points, in VASP unless another code is named, on r²SCAN+rVV10 structures that the learned potential PET-MAD searched, at 0 K with static nuclei. One-shot HSE06 is HSE06's energy and levels on r²SCAN+rVV10's orbitals, without self-consistency. It hasn't been checked against measurements. A search with twice the effort, from another seed, found a lower form, by over 0.02 J/m², in 3 of 34 films with an ending or moved ions that keep their phase. The largest gain was 0.09 J/m², or 8% of their mean surface energy. The records give the forms so found, but a film with no such start may have missed as much. With hydrogen on the faces, the levels depend on which of several nearly tied arrangements is lowest. In 33 of our first 94 watered films with several forms, those within 0.1 eV of each other differed by over 0.5 eV in the vacuum's step, and by up to 1.9 eV, or 30% of an ionisation energy."}, {"for": ["1 × (F⁻ added on the polarisation's positive face and O replaced by F on its negative one)", "1 × (O replaced by N on the polarisation's positive face and O replaced by F on its negative one)", "1 × (O²⁻ added on the polarisation's positive face and O²⁻ taken off on its negative one)", "2 × (F⁻ added on the polarisation's positive face and O replaced by F on its negative one)"], "about": "Single points, in VASP unless another code is named, on r²SCAN+rVV10 structures that the learned potential PET-MAD searched, at 0 K with static nuclei. One-shot HSE06 is HSE06's energy and levels on r²SCAN+rVV10's orbitals, without self-consistency. It hasn't been checked against measurements. A search with twice the effort, from another seed, found a lower form, by over 0.02 J/m², in 3 of 34 films with an ending or moved ions that keep their phase. The largest gain was 0.09 J/m², or 8% of their mean surface energy. The records give the forms so found, but a film with no such start may have missed as much."}], "members": [{"member": "nothing", "note": "Its faces have over 11 μC/cm² of uncancelled charge.", "r²SCAN+rVV10": 1.44, "r²SCAN": 1.44, "PBEsol": 1.31, "LDA": 1.32}, {"member": "1 × (Cl⁻ added on the polarisation's positive face and H⁺ added on its negative one)", "r²SCAN+rVV10": -1.27, "r²SCAN": -1.28, "PBEsol": -1.21, "LDA": -1.2}, {"member": "1 × (F⁻ added on the polarisation's positive face and H⁺ added on its negative one)"}, {"member": "1 × (F⁻ added on the polarisation's positive face and O replaced by F on its negative one)", "LDA": -0.3}, {"member": "1 × (NH2⁻ added on the polarisation's positive face and H⁺ added on its negative one)", "r²SCAN+rVV10": -0.05, "r²SCAN": -0.05, "PBEsol": -0.03, "LDA": -0.01}, {"member": "1 × (O replaced by N on the polarisation's positive face and H⁺ added on its negative one)", "r²SCAN+rVV10": -0.41, "r²SCAN": -0.41, "PBEsol": -0.41, "LDA": -0.42}, {"member": "1 × (O replaced by N on the polarisation's positive face and O replaced by F on its negative one)", "r²SCAN": 0.32, "LDA": 0.32}, {"member": "1 × (OH⁻ added on the polarisation's positive face and H⁺ added on its negative one)", "r²SCAN+rVV10": -0.38, "r²SCAN": -0.39, "PBEsol": -0.36, "LDA": -0.36}, {"member": "1 × (O²⁻ added on the polarisation's positive face and O²⁻ taken off on its negative one)", "note": "Its faces have over 11 μC/cm² of uncancelled charge. It seems to have split into two opposed polar domains, so no shift is given.", "r²SCAN+rVV10": -0.19, "r²SCAN": -0.19, "PBEsol": -0.17, "LDA": -0.17}, {"member": "2 × (F⁻ added on the polarisation's positive face and O replaced by F on its negative one)", "note": "It has left its phase, as it was cut.", "r²SCAN+rVV10": -0.01, "r²SCAN": -0.01, "PBEsol": -0.01, "LDA": -0.01}, {"member": "2 × (OH⁻ added on the polarisation's positive face and H⁺ added on its negative one)", "note": "It has left its phase, as it was cut.", "r²SCAN+rVV10": -0.02, "r²SCAN": -0.02, "PBEsol": -0.02, "LDA": -0.02}]}, {"quantity": "the polar shift in the film's middle, as a percentage of the crystal's", "methods_and_checks": [{"for": ["nothing"], "about": "Single points, in VASP unless another code is named, on r²SCAN+rVV10 structures that the learned potential PET-MAD searched, at 0 K with static nuclei. One-shot HSE06 is HSE06's energy and levels on r²SCAN+rVV10's orbitals, without self-consistency. It hasn't been checked against measurements. A search with twice the effort, from another seed, found a lower form, by over 0.02 J/m², in 0 of 40 bare films that keep their phase. The largest gain was 0.00 J/m², or 0% of their mean surface energy. The records give the forms so found, but a film with no such start may have missed as much."}, {"for": ["1 × (Cl⁻ added on the polarisation's positive face and H⁺ added on its negative one)", "1 × (F⁻ added on the polarisation's positive face and H⁺ added on its negative one)", "1 × (NH2⁻ added on the polarisation's positive face and H⁺ added on its negative one)", "1 × (O replaced by N on the polarisation's positive face and H⁺ added on its negative one)", "1 × (OH⁻ added on the polarisation's positive face and H⁺ added on its negative one)", "2 × (OH⁻ added on the polarisation's positive face and H⁺ added on its negative one)"], "about": "Single points, in VASP unless another code is named, on r²SCAN+rVV10 structures that the learned potential PET-MAD searched, at 0 K with static nuclei. One-shot HSE06 is HSE06's energy and levels on r²SCAN+rVV10's orbitals, without self-consistency. It hasn't been checked against measurements. A search with twice the effort, from another seed, found a lower form, by over 0.02 J/m², in 3 of 34 films with an ending or moved ions that keep their phase. The largest gain was 0.09 J/m², or 8% of their mean surface energy. The records give the forms so found, but a film with no such start may have missed as much. With hydrogen on the faces, the levels depend on which of several nearly tied arrangements is lowest. In 33 of our first 94 watered films with several forms, those within 0.1 eV of each other differed by over 0.5 eV in the vacuum's step, and by up to 1.9 eV, or 30% of an ionisation energy."}, {"for": ["1 × (F⁻ added on the polarisation's positive face and O replaced by F on its negative one)", "1 × (O replaced by N on the polarisation's positive face and O replaced by F on its negative one)", "1 × (O²⁻ added on the polarisation's positive face and O²⁻ taken off on its negative one)", "2 × (F⁻ added on the polarisation's positive face and O replaced by F on its negative one)"], "about": "Single points, in VASP unless another code is named, on r²SCAN+rVV10 structures that the learned potential PET-MAD searched, at 0 K with static nuclei. One-shot HSE06 is HSE06's energy and levels on r²SCAN+rVV10's orbitals, without self-consistency. It hasn't been checked against measurements. A search with twice the effort, from another seed, found a lower form, by over 0.02 J/m², in 3 of 34 films with an ending or moved ions that keep their phase. The largest gain was 0.09 J/m², or 8% of their mean surface energy. The records give the forms so found, but a film with no such start may have missed as much."}], "members": [{"member": "nothing", "note": "Its faces have over 11 μC/cm² of uncancelled charge.", "r²SCAN+rVV10": 74.0}, {"member": "1 × (Cl⁻ added on the polarisation's positive face and H⁺ added on its negative one)", "r²SCAN+rVV10": 104.0}, {"member": "1 × (F⁻ added on the polarisation's positive face and H⁺ added on its negative one)", "r²SCAN+rVV10": 103.0}, {"member": "1 × (F⁻ added on the polarisation's positive face and O replaced by F on its negative one)", "r²SCAN+rVV10": 103.0}, {"member": "1 × (NH2⁻ added on the polarisation's positive face and H⁺ added on its negative one)", "r²SCAN+rVV10": 104.0}, {"member": "1 × (O replaced by N on the polarisation's positive face and H⁺ added on its negative one)", "r²SCAN+rVV10": 101.0}, {"member": "1 × (O replaced by N on the polarisation's positive face and O replaced by F on its negative one)", "r²SCAN+rVV10": 100.0}, {"member": "1 × (OH⁻ added on the polarisation's positive face and H⁺ added on its negative one)", "r²SCAN+rVV10": 104.0}, {"member": "1 × (O²⁻ added on the polarisation's positive face and O²⁻ taken off on its negative one)", "note": "Its faces have over 11 μC/cm² of uncancelled charge. It seems to have split into two opposed polar domains, so no shift is given."}, {"member": "2 × (F⁻ added on the polarisation's positive face and O replaced by F on its negative one)", "note": "It has left its phase, as it was cut."}, {"member": "2 × (OH⁻ added on the polarisation's positive face and H⁺ added on its negative one)", "note": "It has left its phase, as it was cut."}]}, {"quantity": "the film's energy over the compound's usual crystal, against free HF and H2O at 0 K, in meV per cation", "methods_and_checks": ["Single points, in VASP unless another code is named, on r²SCAN+rVV10 structures that the learned potential PET-MAD searched, at 0 K with static nuclei. One-shot HSE06 is HSE06's energy and levels on r²SCAN+rVV10's orbitals, without self-consistency. It hasn't been checked against measurements. A search with twice the effort, from another seed, found a lower form, by over 0.02 J/m², in 3 of 34 films with an ending or moved ions that keep their phase. The largest gain was 0.09 J/m², or 8% of their mean surface energy. The records give the forms so found, but a film with no such start may have missed as much."], "members": [{"member": "1 × (F⁻ added on the polarisation's positive face and O replaced by F on its negative one)", "r²SCAN+rVV10": 319.5, "r²SCAN": 272.6, "PBEsol": 272.7, "LDA": 313.0, "one-shot HSE06": 269.9}, {"member": "2 × (F⁻ added on the polarisation's positive face and O replaced by F on its negative one)", "note": "It has left its phase, as it was cut.", "r²SCAN+rVV10": 177.1, "r²SCAN": 142.3, "PBEsol": 150.2, "LDA": 165.7, "one-shot HSE06": 160.6}], "agreement": {"margin": 3.0, "all methods": {"on_each_member's_sign": {"agree": 2, "disagree": 0}, "on_each_pair's_order": {"agree": 1, "disagree": 0}}, "r²SCAN against r²SCAN+rVV10": {"on_each_member's_sign": {"agree": 2, "disagree": 0}, "on_each_pair's_order": {"agree": 1, "disagree": 0}, "mean_difference": -40.8, "mean_absolute_difference_as_percent_of_the_mean_size": 16.5, "mean_absolute_difference_in_changes_between_members_as_percent_of_their_mean_size": 8.5}, "PBEsol against r²SCAN+rVV10": {"on_each_member's_sign": {"agree": 2, "disagree": 0}, "on_each_pair's_order": {"agree": 1, "disagree": 0}, "mean_difference": -36.9, "mean_absolute_difference_as_percent_of_the_mean_size": 14.8, "mean_absolute_difference_in_changes_between_members_as_percent_of_their_mean_size": 14.0}, "LDA against r²SCAN+rVV10": {"on_each_member's_sign": {"agree": 2, "disagree": 0}, "on_each_pair's_order": {"agree": 1, "disagree": 0}, "mean_difference": -8.95, "mean_absolute_difference_as_percent_of_the_mean_size": 3.6, "mean_absolute_difference_in_changes_between_members_as_percent_of_their_mean_size": 3.4}, "one-shot HSE06 against r²SCAN+rVV10": {"on_each_member's_sign": {"agree": 2, "disagree": 0}, "on_each_pair's_order": {"agree": 1, "disagree": 0}, "mean_difference": -33.1, "mean_absolute_difference_as_percent_of_the_mean_size": 13.3, "mean_absolute_difference_in_changes_between_members_as_percent_of_their_mean_size": 23.2}}}, {"quantity": "the energy of the change from the bare film, against free HF and H2O at 0 K, in eV for each pair of charges", "methods_and_checks": ["Single points, in VASP unless another code is named, on r²SCAN+rVV10 structures that the learned potential PET-MAD searched, at 0 K with static nuclei. One-shot HSE06 is HSE06's energy and levels on r²SCAN+rVV10's orbitals, without self-consistency. It hasn't been checked against measurements. A search with twice the effort, from another seed, found a lower form, by over 0.02 J/m², in 3 of 34 films with an ending or moved ions that keep their phase. The largest gain was 0.09 J/m², or 8% of their mean surface energy. The records give the forms so found, but a film with no such start may have missed as much."], "members": [{"member": "1 × (F⁻ added on the polarisation's positive face and O replaced by F on its negative one)", "r²SCAN+rVV10": -3.382, "r²SCAN": -3.25, "PBEsol": -2.966, "LDA": -3.304, "one-shot HSE06": -2.962}, {"member": "2 × (F⁻ added on the polarisation's positive face and O replaced by F on its negative one)", "note": "It has left its phase, as it was cut.", "r²SCAN+rVV10": -3.115, "r²SCAN": -2.928, "PBEsol": -2.708, "LDA": -3.125, "one-shot HSE06": -2.574}], "agreement": {"margin": 0.03, "all methods": {"on_each_member's_sign": {"agree": 2, "disagree": 0}, "on_each_pair's_order": {"agree": 1, "disagree": 0}}, "r²SCAN against r²SCAN+rVV10": {"on_each_member's_sign": {"agree": 2, "disagree": 0}, "on_each_pair's_order": {"agree": 1, "disagree": 0}, "mean_difference": 0.16, "mean_absolute_difference_as_percent_of_the_mean_size": 4.9, "mean_absolute_difference_in_changes_between_members_as_percent_of_their_mean_size": 20.6}, "PBEsol against r²SCAN+rVV10": {"on_each_member's_sign": {"agree": 2, "disagree": 0}, "on_each_pair's_order": {"agree": 1, "disagree": 0}, "mean_difference": 0.411, "mean_absolute_difference_as_percent_of_the_mean_size": 12.7, "mean_absolute_difference_in_changes_between_members_as_percent_of_their_mean_size": 3.4}, "LDA against r²SCAN+rVV10": {"on_each_member's_sign": {"agree": 2, "disagree": 0}, "on_each_pair's_order": {"agree": 1, "disagree": 0}, "mean_difference": 0.034, "mean_absolute_difference_as_percent_of_the_mean_size": 1.4, "mean_absolute_difference_in_changes_between_members_as_percent_of_their_mean_size": 33.0}, "one-shot HSE06 against r²SCAN+rVV10": {"on_each_member's_sign": {"agree": 2, "disagree": 0}, "on_each_pair's_order": {"agree": 1, "disagree": 0}, "mean_difference": 0.481, "mean_absolute_difference_as_percent_of_the_mean_size": 14.8, "mean_absolute_difference_in_changes_between_members_as_percent_of_their_mean_size": 45.3}}}, {"quantity": "the film's energy over the compound's usual crystal, against free H2O at 0 K, in meV per cation", "methods_and_checks": ["Single points, in VASP unless another code is named, on r²SCAN+rVV10 structures that the learned potential PET-MAD searched, at 0 K with static nuclei. One-shot HSE06 is HSE06's energy and levels on r²SCAN+rVV10's orbitals, without self-consistency. It hasn't been checked against measurements. A search with twice the effort, from another seed, found a lower form, by over 0.02 J/m², in 3 of 34 films with an ending or moved ions that keep their phase. The largest gain was 0.09 J/m², or 8% of their mean surface energy. The records give the forms so found, but a film with no such start may have missed as much."], "members": [{"member": "1 × (OH⁻ added on the polarisation's positive face and H⁺ added on its negative one)", "r²SCAN+rVV10": 368.1, "r²SCAN": 325.3, "PBEsol": 318.3, "LDA": 353.4, "one-shot HSE06": 323.9}, {"member": "2 × (OH⁻ added on the polarisation's positive face and H⁺ added on its negative one)", "note": "It has left its phase, as it was cut.", "r²SCAN+rVV10": 282.5, "r²SCAN": 254.9, "PBEsol": 248.0, "LDA": 258.2, "one-shot HSE06": 272.5}], "agreement": {"margin": 3.0, "all methods": {"on_each_member's_sign": {"agree": 2, "disagree": 0}, "on_each_pair's_order": {"agree": 1, "disagree": 0}}, "r²SCAN against r²SCAN+rVV10": {"on_each_member's_sign": {"agree": 2, "disagree": 0}, "on_each_pair's_order": {"agree": 1, "disagree": 0}, "mean_difference": -35.2, "mean_absolute_difference_as_percent_of_the_mean_size": 10.8, "mean_absolute_difference_in_changes_between_members_as_percent_of_their_mean_size": 17.8}, "PBEsol against r²SCAN+rVV10": {"on_each_member's_sign": {"agree": 2, "disagree": 0}, "on_each_pair's_order": {"agree": 1, "disagree": 0}, "mean_difference": -42.2, "mean_absolute_difference_as_percent_of_the_mean_size": 13.0, "mean_absolute_difference_in_changes_between_members_as_percent_of_their_mean_size": 17.9}, "LDA against r²SCAN+rVV10": {"on_each_member's_sign": {"agree": 2, "disagree": 0}, "on_each_pair's_order": {"agree": 1, "disagree": 0}, "mean_difference": -19.5, "mean_absolute_difference_as_percent_of_the_mean_size": 6.0, "mean_absolute_difference_in_changes_between_members_as_percent_of_their_mean_size": 11.2}, "one-shot HSE06 against r²SCAN+rVV10": {"on_each_member's_sign": {"agree": 2, "disagree": 0}, "on_each_pair's_order": {"agree": 1, "disagree": 0}, "mean_difference": -27.1, "mean_absolute_difference_as_percent_of_the_mean_size": 8.3, "mean_absolute_difference_in_changes_between_members_as_percent_of_their_mean_size": 40.0}}}, {"quantity": "the energy of the change from the bare film, against free H2O at 0 K, in eV for each pair of charges", "methods_and_checks": ["Single points, in VASP unless another code is named, on r²SCAN+rVV10 structures that the learned potential PET-MAD searched, at 0 K with static nuclei. One-shot HSE06 is HSE06's energy and levels on r²SCAN+rVV10's orbitals, without self-consistency. It hasn't been checked against measurements. A search with twice the effort, from another seed, found a lower form, by over 0.02 J/m², in 3 of 34 films with an ending or moved ions that keep their phase. The largest gain was 0.09 J/m², or 8% of their mean surface energy. The records give the forms so found, but a film with no such start may have missed as much."], "members": [{"member": "1 × (OH⁻ added on the polarisation's positive face and H⁺ added on its negative one)", "r²SCAN+rVV10": -2.41, "r²SCAN": -2.197, "PBEsol": -2.055, "LDA": -2.495, "one-shot HSE06": -1.882}, {"member": "2 × (OH⁻ added on the polarisation's positive face and H⁺ added on its negative one)", "note": "It has left its phase, as it was cut.", "r²SCAN+rVV10": -2.06, "r²SCAN": -1.802, "PBEsol": -1.731, "LDA": -2.2, "one-shot HSE06": -1.455}], "agreement": {"margin": 0.03, "all methods": {"on_each_member's_sign": {"agree": 2, "disagree": 0}, "on_each_pair's_order": {"agree": 1, "disagree": 0}}, "r²SCAN against r²SCAN+rVV10": {"on_each_member's_sign": {"agree": 2, "disagree": 0}, "on_each_pair's_order": {"agree": 1, "disagree": 0}, "mean_difference": 0.236, "mean_absolute_difference_as_percent_of_the_mean_size": 10.5, "mean_absolute_difference_in_changes_between_members_as_percent_of_their_mean_size": 12.9}, "PBEsol against r²SCAN+rVV10": {"on_each_member's_sign": {"agree": 2, "disagree": 0}, "on_each_pair's_order": {"agree": 1, "disagree": 0}, "mean_difference": 0.342, "mean_absolute_difference_as_percent_of_the_mean_size": 15.3, "mean_absolute_difference_in_changes_between_members_as_percent_of_their_mean_size": 7.4}, "LDA against r²SCAN+rVV10": {"on_each_member's_sign": {"agree": 2, "disagree": 0}, "on_each_pair's_order": {"agree": 1, "disagree": 0}, "mean_difference": -0.113, "mean_absolute_difference_as_percent_of_the_mean_size": 5.0, "mean_absolute_difference_in_changes_between_members_as_percent_of_their_mean_size": 15.7}, "one-shot HSE06 against r²SCAN+rVV10": {"on_each_member's_sign": {"agree": 2, "disagree": 0}, "on_each_pair's_order": {"agree": 1, "disagree": 0}, "mean_difference": 0.567, "mean_absolute_difference_as_percent_of_the_mean_size": 25.3, "mean_absolute_difference_in_changes_between_members_as_percent_of_their_mean_size": 22.0}}}]}